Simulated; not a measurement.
{"formula": "La2MgN2", "space_group": "I4/mmm", "property": "relaxed structure and formation energy", "method": {"name": "r²SCAN", "program": "dft", "known_error": "On compounds other than oxides and halides in our tests, it missed measured formation enthalpies by 0.06 eV per atom and volumes by 1.6% on average. Its competing phases and elements may have used any of our builds. Put on one zero, their energies agreed within 0.13 meV per atom in nine of ten, but about one magnetic run in fifty ended in another state."}, "notes": ["A learned potential took the relaxation's first steps, and DFT finished it. No distortion of lower symmetry was looked for, except any that an order of spins or orbitals brings, so the crystal may be unstable against one.", "The hull is built from a list of measured and predicted phases of these elements, in the same method. Most of those were relaxed by a learned potential and then loosely by DFT, which in a few left the potential's cell as it was.", "The states at the Fermi level are averaged over about 0.1 eV.", "The formation energy is relative to double hcp La, hcp Mg and N₂ molecules.", "Our list of phases has no other structure of this formula, so none was compared."], "structure": {"cell": {"a": 3.764, "c": 13.767}, "sites": [["La", "4e", 0, 0, 0.3407], ["Mg", "2a", 0, 0, 0], ["N", "4e", 0, 0, 0.1615]], "relaxed_in": "r²SCAN", "before_relaxation": {"source": "a calculated one, made by putting other elements into a structure from the Materials Project or the Crystallography Open Database and relaxing it with the learned potential PET-OMat", "space_group": "I4/mmm", "cell": {"a": 3.753, "c": 13.926}, "sites": [["La", "4e", 0, 0, 0.3407], ["Mg", "2a", 0, 0, 0], ["N", "4e", 0, 0, 0.1638]]}}, "values": {"formation_energy_eV_per_atom": -1.161, "energy_above_hull_meV_per_atom": 66, "cohesive_energy_eV_per_atom": 4.99, "band_gap_eV": 0.0, "states_at_fermi_level_per_eV_per_atom": 0.34, "unenhanced_sommerfeld_coefficient_mJ_per_K2_per_mol_of_atoms": 0.8, "density_g_per_cm3": 5.62, "volume_Å3_per_atom": 19.51, "magnetic_order": "none", "dimensions_of_bonding": 3, "is_polar": false, "nearest_neighbours_Å": {"Mg–N": 2.22, "La–N": 2.47}, "neighbours": {"La": "5 N (1 at 2.47 and 4 at 2.66 Å), 4 Mg at 3.45 Å and 8 La (4 at 3.65 and 4 at 3.76 Å)", "Mg": "2 N at 2.22 Å (180° apart) and 8 La at 3.45 Å", "N": "1 Mg at 2.22 Å and 5 La (1 at 2.47 and 4 at 2.66 Å)"}, "shortest_distances_of_other_pairs_Å": {"Mg–Mg": 3.76}, "lowest_mixture_of_other_formulas": [{"formula": "LaN", "space_group": "I4mm", "share_of_atoms": 0.76, "formation_energy_eV_per_atom": -1.531, "structure_is_from": "our own calculations"}, {"formula": "La2Mg17", "space_group": "P6_3/mmc", "share_of_atoms": 0.19, "formation_energy_eV_per_atom": -0.093, "structure_is_from": "the Materials Project"}, {"formula": "Mg3N2", "space_group": "Ia-3", "share_of_atoms": 0.05, "formation_energy_eV_per_atom": -0.922, "structure_is_from": "the Materials Project"}], "energy_above_that_mixture_meV_per_atom": 66}, "notes_on_the_results": {"notes": ["Through its 5 N, La shares edges with 8 La, and corners with 4 La (La–N–La 179°). That count leaves out Mg.", "The LaN in the mixture lies 12 meV per atom below a measured form, which is in space group Fm-3m (COD 1537959).", "The relaxed crystal is itself among the listed phases, one from Alexandria.", "No lower state came from starting with parallel spins."]}, "run_times": {"relaxation_and_ground_state": ["The learned potential PET-MAD, first guess at the structure, which DFT may not use (5 atoms): 13 s on 4 vCPUs (Intel Xeon).", "r²SCAN single point, 5 runs (5 atoms): from 5 s (400 k-points, light settings) to 10 s (1,125 k-points) on 4 vCPUs (AMD EPYC), summing to 38 s.", "r²SCAN relaxation (5 atoms, 400 k-points, 7 steps): 11 s on 4 vCPUs (AMD EPYC).", "r²SCAN relaxation (5 atoms, 1,125 k-points, 4 steps): 8 s on 16 vCPUs (AMD EPYC).", "r²SCAN single point with band energies (5 atoms, 512 k-points, bands at 223 k-points): 13 s on 4 vCPUs (AMD EPYC).", "Together these used 7.1 vCPU-minutes."]}}